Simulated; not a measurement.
{"formula": "CaPtZn", "space_group": "Cmcm", "property": "electric field gradients and quadrupole couplings", "method": {"name": "r²SCAN", "program": "dft", "known_error": "These runs use's own PAW data, which differ from the ground state's."}, "notes": ["The gradients are for atoms at rest. Vzz is the tensor's principal value of largest size. A coupling is the size of eQVzz/h, for the isotope's tabulated quadrupole moment Q (Stone, IAEA, INDC(NDS)-0833, 2021).", "Spin–orbit coupling is left out, which can move the gradients at and beside Pt. In our tests it moved some heavy elements' by next to nothing, and Bi's in Bi₂Se₃ by over half.", "We haven't compared a gradient at Pt with measurement, so the known error doesn't cover it."], "caution": "Some of these results are doubtful; see the notes after them.", "structure": {"cell": {"a": 4.147, "b": 10.329, "c": 5.543}, "sites": [["Ca", "4c", 0, 0.2878, 0.25], ["Pt", "4c", 0, 0.5742, 0.25], ["Zn", "4a", 0, 0, 0]], "relaxed_in": "r²SCAN", "starting_structure": "a calculated one from the Open Quantum Materials Database"}, "values": {"sites": {"Ca": {"Vzz_1e21_V_per_m2": -2.54, "asymmetry": 0.81, "isotope": "43Ca", "quadrupole_coupling_size_MHz": 2.51, "highest_NQR_line_MHz": 0.5}, "Pt": {"Vzz_1e21_V_per_m2": 16.8, "asymmetry": 0.39, "Vzz_axis": "along b"}, "Zn": {"Vzz_1e21_V_per_m2": 9.08, "asymmetry": 0.27, "isotope": "67Zn", "quadrupole_coupling_size_MHz": 26.8, "highest_NQR_line_MHz": 7.92}}}, "ground_state": {"method": "r²SCAN", "program": "dft", "energy_above_hull_meV_per_atom": 52, "magnetic_order": "none"}, "notes_on_the_results": {"notes": ["By Löwdin's projections in the DFT code, Pt's d orbitals hold 9.29 electrons, and dxy + dx²−y² − (dxz + dyz)/2 − dz² is −0.04, with z along the axis of Vzz. These counts move charge from anions to cations, so they compare only between sites with like neighbours, and to about 0.03 electron. A positive imbalance makes Vzz more positive, but uneven p orbitals, which aren't counted, often outweigh it.", "The gradient at Pt is what is left of large parts that cancel.", "At Ca and Zn, a coarser mesh of k-points may change the gradient by up to a quarter, or by 0.04 × 10²¹ V/m² where it is small.", "Where the asymmetry is near 1, Vzz's sign and axis say little.", "The remaining notes are on the crystal's structure and ground state.", "The crystal lies 52 meV per atom above another structure of this formula, one built by analogy with a form of CaPdZn, in space group Pnma."]}, "run_times": {"this_property": ["r²SCAN single point with electric field gradients (6 atoms, 3,200 k-points): 46 s on 4 vCPUs (Intel Xeon).", "r²SCAN single point with electric field gradients on a coarser k-mesh as a check (6 atoms, 1,620 k-points): 22 s on 4 vCPUs (Intel Xeon).", "r²SCAN single point (6 atoms, 756 k-points): 24 s on 4 vCPUs (Intel Xeon).", "Together these used 6.1 vCPU-minutes."]}}